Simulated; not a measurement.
{"formula": "Au7InAl2", "space_group": "I4/mmm", "property": "plasma frequency and Fermi velocity", "method": {"name": "r²SCAN", "program": "The DFT code and BoltzTraP2 26.3.1", "known_error": "In our tests on 28 metals, its plasma frequencies missed the measured ones by 13% in the median and were mostly too high, most of all in the magnets Fe and FeSn, at 1.7 and 2.6 times the measured."}, "notes": ["BoltzTraP2 interpolated the bands from 712 irreducible k-points. The sums over the Fermi surface are at 300 K, without spin–orbit coupling. The plasma frequency is Drude's, unscreened. All electrons are taken to have one mean free path λ, which isn't calculated. Correlations that make electrons heavier are left out."], "values": {"plasma_frequency_eV": 6.85, "rms_fermi_velocity_1e5_m_per_s": 11.8, "resistivity_times_mean_free_path_1e-16_ohm_m2": 12.7, "lowest_plasma_frequency_eV": 4.68, "highest_plasma_frequency_eV": 7.71, "resistivity_times_mean_free_path_along_best_axis_1e-16_ohm_m2": 10.2, "resistivity_times_mean_free_path_along_worst_axis_1e-16_ohm_m2": 24.8}, "structure": {"cell": {"a": 4.341, "c": 19.502}, "sites": [["Au", "2a", 0, 0, 0], ["Au", "4d", 0, 0.5, 0.25], ["Au", "8g", 0, 0.5, 0.1018], ["In", "2b", 0, 0, 0.5], ["Al", "4e", 0, 0, 0.1744]], "relaxed_in": "r²SCAN", "starting_structure": "a calculated one from the Alexandria database"}, "ground_state": {"method": "r²SCAN", "program": "dft", "energy_above_hull_meV_per_atom": 11, "magnetic_order": "none"}, "notes_on_the_results": {"notes": ["The plasma frequency is 7.71 eV in the ab plane and 4.68 along c, with a root mean square of 6.85. On their own k-mesh, these sums have 0.24 states per eV and atom at the Fermi level.", "The resistivity times λ is 10.2 × 10⁻¹⁶ Ω m² in the ab plane and 24.8 along c, with a harmonic mean of 12.7."]}, "run_times": {"this_property": ["r²SCAN single point with band energies (10 atoms, 243 k-points, bands at 60 k-points): 18 s on 4 vCPUs (AMD EPYC).", "r²SCAN single point with band energies, 6 runs (10 atoms, 243 k-points): from 9 s (bands at 108 k-points) to 23 s (bands at 320 k-points) on 16 vCPUs (AMD EPYC), summing to 99 s.", "BoltzTraP2, band interpolation and Boltzmann transport, 4 runs (10 atoms, 8 bands): from 11 s (712 irreducible k-points) to 15 s (108 irreducible k-points) on 4 vCPUs (AMD EPYC), summing to 54 s.", "Together these used 31 vCPU-minutes."]}}